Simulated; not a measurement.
{"formula": "Ni2RhPt", "space_group": "I4/mmm", "property": "relaxed structure and formation energy", "method": {"name": "r²SCAN", "program": "dft", "known_error": "On magnetic metals in our tests, it missed measured formation enthalpies by 0.08 eV per atom and volumes by 2% on average. Its competing phases and elements may have used any of our builds. Put on one zero, their energies agreed within 0.13 meV per atom in nine of ten, but about one magnetic run in fifty ended in another state."}, "notes": ["A learned potential took the relaxation's first steps, and DFT finished it. No distortion of lower symmetry was looked for, except any that an order of spins or orbitals brings, so the crystal may be unstable against one.", "The values with spin–orbit coupling rest on a further run, with no atom moved and the spins started along c. All the others leave it out.", "The hull is built from a list of measured and predicted phases of these elements, in the same method. Most of those were relaxed by a learned potential and then loosely by DFT, which in a few left the potential's cell as it was.", "In our tests the cohesive energies of 22 transition metals missed by 0.4 eV per atom on average, and a compound carries its elements' errors in proportion.", "The states at the Fermi level are averaged over about 0.1 eV.", "The formation energy is relative to ferromagnetic fcc Ni, fcc Rh and fcc Pt.", "The magnetic orders were compared without spin–orbit coupling, which is strong on Rh, and can change which is lowest.", "r²SCAN can give a metal moments that are too large, or that the real one lacks, and can choose the wrong order."], "structure": {"cell": {"a": 3.773, "c": 7.177}, "sites": [["Ni", "4d", 0, 0.5, 0.25], ["Rh", "2a", 0, 0, 0], ["Pt", "2b", 0, 0, 0.5]], "relaxed_in": "r²SCAN", "before_relaxation": {"source": "a calculated one from the Alexandria database", "space_group": "I4/mmm", "cell": {"a": 3.8, "c": 7.273}, "sites": [["Ni", "4d", 0, 0.5, 0.25], ["Rh", "2a", 0, 0, 0], ["Pt", "2b", 0, 0, 0.5]]}}, "values": {"formation_energy_eV_per_atom": -0.055, "energy_above_hull_meV_per_atom": 23, "cohesive_energy_eV_per_atom": 5.16, "band_gap_eV": 0.0, "states_at_fermi_level_per_eV_per_atom": 1.17, "unenhanced_sommerfeld_coefficient_mJ_per_K2_per_mol_of_atoms": 2.77, "density_g_per_cm3": 13.5, "volume_Å3_per_atom": 12.77, "magnetic_order": "ferromagnetic", "kind_of_order_is_decided_in_this_method": true, "net_moment_μB_per_formula_unit": 3.08, "formation_energy_with_spin_orbit_eV_per_atom": -0.054, "band_gap_with_spin_orbit_eV": 0.0, "states_at_fermi_level_with_spin_orbit_per_eV_per_atom": 1.19, "dimensions_of_bonding": 3, "is_polar": false, "nearest_neighbours_Å": {"Ni–Pt": 2.6, "Ni–Rh": 2.6}, "neighbours": {"Ni": "4 Rh at 2.60 Å, 4 Pt at 2.60 Å and 4 Ni at 2.67 Å [cuboctahedron]", "Rh": "8 Ni at 2.60 Å and 4 Pt at 2.67 Å [cuboctahedron]", "Pt": "8 Ni at 2.60 Å and 4 Rh at 2.67 Å [cuboctahedron]"}, "shortest_distances_of_other_pairs_Å": {"Rh–Rh": 3.77, "Pt–Pt": 3.77}, "lowest_mixture_of_other_formulas": [{"formula": "Ni3Pt", "space_group": "Pm-3m", "share_of_atoms": 0.5, "formation_energy_eV_per_atom": -0.09, "structure_is_from": "the Materials Project"}, {"formula": "NiPt", "space_group": "P4/mmm", "share_of_atoms": 0.25, "formation_energy_eV_per_atom": -0.132, "structure_is_from": "the Materials Project"}, {"formula": "Rh", "share_of_atoms": 0.25}], "energy_above_that_mixture_meV_per_atom": 23}, "notes_on_the_results": {"notes": ["Another structure of this formula, one built by analogy with a form of Mn₂RhPt, in space group Fm-3m, lies 72 meV per atom above the crystal."]}, "run_times": {"relaxation_and_ground_state": ["The learned potential PET-OMat, first guess at the structure, which DFT may not use (4 atoms): 9 s on 4 vCPUs (AMD EPYC).", "r²SCAN single point, 16 runs: from 6 s (4 atoms, 200 k-points, spin-polarised) to 23 s (8 atoms, 300 k-points, spin-polarised, light settings) on 4 vCPUs, summing to 3.3 min.", "r²SCAN single point, 2 runs (spin-polarised): 12 s (16 atoms, 216 k-points, light settings) and 19 s (8 atoms, 1,008 k-points) on 16 vCPUs (AMD EPYC).", "r²SCAN relaxation, 2 runs (4 atoms, 800 k-points, spin-polarised): 18 s (4 steps) and 23 s (5 steps) on 4 vCPUs (Intel Xeon).", "r²SCAN relaxation, 4 runs (spin-polarised): from 14 s (8 atoms, 392 k-points, 5 steps) to 30 s (8 atoms, 1,008 k-points, 4 steps) on 16 vCPUs (AMD EPYC), summing to 91 s.", "r²SCAN single point with band energies (4 atoms, 4,500 k-points, bands at 336 k-points, spin-polarised): 15 s on 16 vCPUs (AMD EPYC).", "r²SCAN single point with density of states (4 atoms, 15×15×15 k-mesh, spin-polarised): 12 s on 16 vCPUs (AMD EPYC).", "r²SCAN+SOC single point with density of states (4 atoms, 15×15×15 k-mesh): 23 s on 16 vCPUs (AMD EPYC).", "Together these used 62 vCPU-minutes."]}}